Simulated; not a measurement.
{"formula": "Cs2LiUCl6", "space_group": "Fm-3m", "property": "Bader charges", "method": {"name": "r²SCAN+U (U = 1 eV on uranium), with Bader's analysis of the density", "program": "our DFT code", "known_error": "In our tests on over 100 crystals, our DFT code's and VASP's mean charges of an element differed by 0.01 e in the median, and by about 0.3 e at most, in perchlorates, where our DFT code's match a calculation with all the electrons."}, "notes": ["A Bader charge is not an oxidation state: in a salt it's usually smaller, and in an alloy it also counts how the atoms share the space.", "Our own script averages the atoms' charges, and gives any maximum of the density on a bond between two like atoms of a non-metal or metalloid to those atoms.", "The values leave out spin–orbit coupling.", "The remaining notes are on the crystal's structure and ground state.", "The ground state's moments on uranium are the spins alone, without the orbital moments that spin–orbit coupling brings. The real moments on uranium, and their order, may be quite different, or they may vanish.", "In our tests on UO₂, CeO₂ and CeF₃, the gap in r²SCAN+U was about 1 to 3 eV too narrow (against the measured gaps in Chen and Kaltsoyannis, J. Phys. Chem. C 126, 11426, 2022; Lukens et al., Chemical Science, 2023; and Itoh et al., Journal of Luminescence, 2009).", "With spin–orbit coupling a gap in r²SCAN+U is usually too narrow, so it needn't be nearer the real one than the gap without.", "r²SCAN+U can choose the wrong magnetic order, or give one to a crystal that really has none."], "caution": "The crystal's structure or ground state is in some doubt; see the notes after the results.", "structure": {"cell": {"a": 10.696}, "sites": [["Cs", "8c", 0.25, 0.25, 0.25], ["Li", "4a", 0, 0, 0], ["U", "4b", 0.5, 0.5, 0.5], ["Cl", "24e", 0.2426, 0, 0]], "relaxed_in": "r²SCAN+U (U = 1 eV on uranium)", "starting_structure": "a calculated one from the Alexandria database"}, "values": {"mean_charges_e": {"Cs": 0.89, "Li": 0.92, "U": 2.1, "Cl": -0.8}, "mean_basin_volumes_Å3": {"Cs": 38.9, "Li": 3.8, "U": 21.2, "Cl": 33.8}}, "ground_state": {"method": "r²SCAN+U", "program": "our DFT code", "energy_above_hull_meV_per_atom": 0, "magnetic_order": "ferromagnetic", "kind_of_order_is_decided_in_this_method": false}, "notes_on_the_results": {"notes": ["The remaining notes are on the crystal's structure and ground state.", "The magnetic order is undecided, since the lowest states are too close to rank with confidence. The spins lie 7.6 Å or more apart and hardly couple, so they would be paramagnetic at all but the lowest temperatures.", "The gap depends on the order: in r²SCAN+U and on the same k-points, another state, with opposed spins and no net moment, has a gap that is 0.12 eV wider."]}, "run_times": {"this_property": ["Our DFT code, r²SCAN+U single point with Bader charges (10 atoms, 128 k-points, spin-polarised): 17 s on 4 vCPUs (Intel Xeon)."]}}